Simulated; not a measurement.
{"formula": "ScZrCd6", "space_group": "P-6m2", "property": "orbital make-up of the electronic states", "method": {"name": "r²SCAN, with Löwdin's projections of the states", "program": "our DFT code", "known_error": "In our tests on 61 crystals, our DFT code and VASP agreed within 0.05 eV on a centre and 1 point on a share nine times in ten, but another choice of orbitals often changes a share by 10 to 60% of itself, and typically moves a centre by 0.1 eV, or by 0.3 for an early metal's d and 0.7 for a metal's p."}, "notes": ["Our DFT code projects the states on free atoms' orbitals, made orthogonal by Löwdin's method, and our own script averages over energy, so counts and shares are approximate.", "A shell's centre is the mean energy of the middle 80% of its filled states, over all its element's atoms, and its marks are the means around their 10% and 90% points. Its count includes its share of the bonds, so a formally empty shell has one too.", "In our tests against measurement (in arXiv:1505.05245 and arXiv:2007.11150), r²SCAN put the d states of Zn and Cd 1.6 to 3.2 eV too high.", "Energies are from the Fermi level, and states are counted down to −17 eV. A shell may have gaps between its marks, so its centre is a mean and needn't be a level. Weight in a distant band can pull a mark far out, and the centre too.", "Densities of states are of both spins, and are converged to about 5%, except beside narrow peaks and in dips. Those at the Fermi level are averaged over about 0.1 eV, so beside a steep edge they take in its tail.", "The rest of the states lies in shells that aren't named, such as most elements' outer s, or in no orbital, as between the atoms. Most metals' empty p shells aren't projected on, so their neighbours' counts and shares take in part of that weight.", "The d shell of Sc is wide enough to take in part of the neighbours' states, so its weight in the filled states and at the Fermi level can be too high."], "structure": {"cell": {"a": 6.314, "c": 4.858}, "sites": [["Sc", "1a", 0, 0, 0], ["Zr", "1d", "1/3", "2/3", 0.5], ["Cd", "3j", 0.5006, 0.4994, 0], ["Cd", "3k", 0.8334, 0.1666, 0.5]], "relaxed_in": "r²SCAN", "starting_structure": "a guess, made by putting other elements into another crystal's structure, and relaxing or resizing it with learned potentials"}, "values": {"filled_shells": {"Sc 3d": {"electrons_per_atom": 2.3, "centre_eV": -1.42, "lower_mark_eV": -5.0, "upper_mark_eV": -0.2}, "Zr 4d": {"electrons_per_atom": 3.9, "centre_eV": -1.52, "lower_mark_eV": -5.0, "upper_mark_eV": -0.3}, "Cd 4d": {"electrons_per_atom": 10.0, "centre_eV": -9.2, "lower_mark_eV": -9.7, "upper_mark_eV": -8.7}}, "states_at_the_fermi_level_per_eV_per_atom": 0.4, "mean_states_per_eV_per_atom_in_ranges_from_the_fermi_level": {"−1.5 to 0 eV": 0.53, "−0.3 to 0 eV": 0.45, "0 to 0.3 eV": 0.55, "0 to 1.5 eV": 0.6}, "shares_at_the_fermi_level_percent": {"Zr 4d": 33, "Sc 3d": 33, "Cd 4d": 2, "the rest": 32}, "states_at_the_fermi_level_per_eV_per_atom_of_its_element": {"Sc 3d": 1.06, "Zr 4d": 1.06, "Cd 4d": 0.01}}, "ground_state": {"method": "r²SCAN", "program": "our DFT code", "energy_above_hull_meV_per_atom": 3, "magnetic_order": "none"}, "notes_on_the_results": {"notes": ["Within 1.5 eV of the Fermi level the density of states, per eV and atom and averaged over about 0.1 eV, is highest (1.29) at the upper end of that range. Within 1.5 eV of the Fermi level it is lowest (0.34) at +0.45 eV.", "The remaining notes are on the crystal's structure and ground state.", "The crystal's relaxation began in space group Amm2 with 8 atoms in the primitive cell, and ended within 0.03 Å of the higher symmetry of space group P-6m2."]}, "run_times": {"this_property": ["Our DFT code, r²SCAN single point with density of states (8 atoms, 7×7×7 k-mesh, 2,016-point k-mesh for the density of states): 71 s on 16 vCPUs (Intel Xeon)."]}}